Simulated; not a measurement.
{"formula": "BaAgMgF6", "space_group": "C2/m", "property": "electric field gradients and quadrupole couplings", "method": {"name": "r²SCAN", "program": "dft", "known_error": "In our tests on 74 crystals, none a known magnet or with a U, 83 quadrupole couplings lay typically 10% from the measured ones, but small ones can be far off, and in four salts with nearly degenerate d orbitals Fe's Mössbauer splittings were mostly 1.6 to 3 times too large."}, "notes": ["The gradients are for atoms at rest. Vzz is the tensor's principal value of largest size. A coupling is the size of eQVzz/h, for the isotope's tabulated quadrupole moment Q (Stone, IAEA, INDC(NDS)-0833, 2021). A site's number counts its element's sites in the structure's order.", "The gradients are those of the magnetic state, whose order, uneven filling of the orbitals or slight distortion can give a site a gradient or an asymmetry that the structure's symmetry forbids. Where it makes a site's atoms differ, the largest is given. An NQR line leaves out the hyperfine field of that order, which would split it.", "The remaining notes are on the crystal's structure and ground state.", "r²SCAN can choose the wrong magnetic order, or give one to a crystal that really has none."], "caution": "Some of these results are doubtful; see the notes after them.", "structure": {"cell": {"a": 11.56, "b": 7.124, "c": 7.409, "beta": 118.92}, "sites": [["Ag", "4e", 0.25, 0.25, 0], ["Ba", "4i", 0.3465, 0, 0.6105], ["Mg", "2a", 0, 0, 0], ["Mg", "2c", 0, 0, 0.5], ["F", "4i", 0.0653, 0, 0.8026], ["F", "4i", 0.3656, 0, 0.1314], ["F", "8j", 0.1333, 0.202, 0.1413], ["F", "8j", 0.1339, 0.1906, 0.5452]], "relaxed_in": "r²SCAN", "starting_structure": "a calculated one from the Alexandria database"}, "values": {"sites": {"Ag": {"Vzz_1e21_V_per_m2": -16.1, "asymmetry": 0.13}, "Ba": {"Vzz_1e21_V_per_m2": -20.2, "asymmetry": 0.54, "isotope": "137Ba", "quadrupole_coupling_size_MHz": 115, "highest_NQR_line_MHz": 60.4}, "Mg1": {"Vzz_1e21_V_per_m2": -1.16, "asymmetry": 0.55, "Vzz_axis": "at 13° to its shortest bond (to F)", "isotope": "25Mg", "quadrupole_coupling_size_MHz": 5.6, "highest_NQR_line_MHz": 1.6}, "Mg2": {"Vzz_1e21_V_per_m2": 0.51, "asymmetry": 0.6, "Vzz_axis": "towards a neighbouring F", "isotope": "25Mg", "quadrupole_coupling_size_MHz": 2.44, "highest_NQR_line_MHz": 0.688}, "F1": {"Vzz_1e21_V_per_m2": 1.95, "asymmetry": 0.98}, "F2": {"Vzz_1e21_V_per_m2": -9.1, "asymmetry": 0.99}, "F3": {"Vzz_1e21_V_per_m2": 10.1, "asymmetry": 0.36}, "F4": {"Vzz_1e21_V_per_m2": -1.4, "asymmetry": 0.96}}}, "ground_state": {"method": "r²SCAN", "program": "dft", "energy_above_hull_meV_per_atom": 45, "magnetic_order": "antiferromagnetic"}, "notes_on_the_results": {"notes": ["Where the asymmetry is near 1, Vzz's sign and axis say little.", "The remaining notes are on the crystal's structure and ground state.", "The crystal's relaxation began in space group Imma with 18 atoms in the primitive cell, and didn't keep that symmetry.", "Without a U, the gap in r²SCAN of a compound with moments on an open d shell can be several times too narrow."]}, "run_times": {"this_property": ["r²SCAN single point with electric field gradients (36 atoms, 108 k-points, spin-polarised): 84 s on 16 vCPUs (AMD EPYC)."]}}